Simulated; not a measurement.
{"formula": "EuSi6ON8", "space_group": "Imm2", "property": "refractive index and optical absorption", "method": {"name": "r²SCAN by independent particles, moved to HSE06's gap, without excitons, local fields, phonons or spin–orbit coupling", "program": "dft", "known_error": "We have no test on magnets, and in our tests on 54 other crystals with direct gaps over 1.2 eV, it missed the refractive index measured below the gap by 3% on average."}, "notes": ["The onsets share the error of HSE06's gap. In our tests on three rock-salt chalcogenides of divalent europium, HSE06's gap was 1 to 1.5 eV narrower than the measured one, and we have no test on its other compounds.", "The remaining notes are on the crystal's structure and ground state.", "r²SCAN can make the volume of a compound of divalent Eu 5% too small.", "r²SCAN puts europium's filled 4f states too high, so the real gap may be much wider than r²SCAN's.", "r²SCAN can choose the wrong magnetic order, or give one to a crystal that really has none."], "caution": "Some of these results are doubtful; see the notes after them.", "structure": {"cell": {"a": 8.16, "b": 9.64, "c": 4.838}, "sites": [["Eu", "2a", 0, 0, 0], ["Si", "4d", 0, 0.3377, 0.3807], ["Si", "8e", 0.1945, 0.3392, 0.8841], ["O", "2b", 0, 0.5, 0.2975], ["N", "4c", 0.2302, 0, 0.3493], ["N", "4d", 0, 0.31, 0.7302], ["N", "8e", 0.1724, 0.275, 0.2205]], "relaxed_in": "r²SCAN", "starting_structure": "a guess, made by putting other elements into another crystal's structure, and relaxing or resizing it with learned potentials"}, "values": {"refractive_index_at_long_wavelengths": 1.88, "electronic_permittivity": 3.55, "refractive_index_at_589_nm": 1.91, "refractive_index_at_589_nm_by_polarisation": {"along a": 1.92, "along b": 1.9, "along c": 1.91}, "birefringence_at_long_wavelengths": 0.015, "birefringence_at_589_nm": 0.015, "abbe_number": 46, "onset_of_direct_absorption_at_1_per_μm_eV": 4.27, "onset_above_band_gap_eV": 0.59, "onset_of_direct_absorption_at_10_per_μm_eV": 4.97, "direct_absorption_at_589_nm_per_μm": 0, "efficiency_of_an_ideal_solar_cell_0.5_μm_thick_by_direct_absorption_percent": 0.0}, "ground_state": {"method": "r²SCAN", "program": "dft", "energy_above_hull_meV_per_atom": 29, "magnetic_order": "ferromagnetic", "kind_of_order_is_decided_in_this_method": false}, "notes_on_the_results": {"notes": ["Every transition is moved up by 2.12 eV, which makes the least direct gap 3.70 eV, as in HSE06. That is also its band gap, to within 0.02 eV.", "The transition across r²SCAN's least direct gap, at Γ, is forbidden or nearly so: its Kane energy 2|p|²/m is under 0.01 eV. No transition at that point up to 3.0 eV higher has a mean Kane energy of 1 eV.", "Direct absorption that is under 1 per μm, but can still matter in a thick piece, begins at the least direct gap of 3.70 eV.", "The polarisations' onsets lie close together: their spread, from where one reaches 1 per μm to where all do, is 0.05 eV.", "Up to 11 eV, the mean ε₂, smoothed by 0.1 eV, has peaks of 0.73 at 5.0 eV and 4.1 at 9.8 eV.", "The shift exceeds the gap that it corrects, so the strength of the absorption near the edge is uncertain. Where that absorption is strong, the index is uncertain too, even at long wavelengths. In a magnet one shift for all transitions is crude, and those within an ion's own shell, which colour many such crystals, are missing. r²SCAN misplaces the f levels of Eu, so the transitions from or to them are unreliable.", "The remaining notes are on the crystal's structure and ground state.", "The magnetic order is undecided, since the lowest states are too close to rank with confidence.", "The gap depends on the order: in r²SCAN and on the same k-points, another state, with opposed spins and no net moment, has a gap that is 0.13 eV wider."]}, "run_times": {"this_property": ["HSE06 single point with band energies (16 atoms, 45 k-points, bands at 6 k-points, spin-polarised): 56 s on 16 vCPUs (Intel Xeon).", "r²SCAN single point with independent-particle optics (16 atoms, 256 k-points, 128-point k-mesh for the optics, 103 bands, k·p interpolation between the k-points, spin-polarised): 44 s on 16 vCPUs (Intel Xeon).", "r²SCAN single point with independent-particle optics (16 atoms, 256 k-points, 1 k-point for the optics, 35 empty bands, spin-polarised): 62 s on 16 vCPUs (Intel Xeon).", "Together these used 43 vCPU-minutes."]}}